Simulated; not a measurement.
{"formula": "Cu2BeSiTe4", "space_group": "I-42m", "property": "point defect", "of": {"defect": "Al on Si's site"}, "method": {"name": "r²SCAN+rVV10 supercell at one k-point, searched from several starting structures in PBEsol, corrected for its size, and set against HSE06's band edges", "program": "VASP 6.6.1, with our DFT code for the band edges and the permittivity, and pydefect 0.10.1 for the correction", "known_error": "Twenty-four acceptors' levels were 0.26 eV from measured ones on average, and mostly too deep; formation energies were 0.5 eV off for Schottky and Frenkel pairs, nearly all in halides, and a like calculation of neutral oxygen vacancies was 0.8 eV off."}, "notes": ["Charges from +1 to −1 were calculated, in a supercell of 48 atoms whose images lie 10.9 Å apart. There, at one mean-value k-point, away from Γ, VASP relaxed seven defect structures with PBEsol, and then, with r²SCAN+rVV10, the best at each charge that the defect held. A relaxation stops, often at its first step in the second functional, once it is predicted to gain under 4 meV more in the first or 8 meV in the second, and that gain is counted. One that runs out of steps may have up to 50 meV left. The size correction (after Kumagai and Oba) uses a static permittivity of 11.9 to 12.0 by axis.", "Only the nearest neighbours are listed, so longer bonds may be left out.", "The remaining notes are on the crystal's structure and ground state.", "The ground state's two gaps alone don't show whether spin–orbit coupling has inverted the bands.", "r²SCAN+rVV10 puts Cu's and Ag's filled d levels too high, so such a compound's gap is typically 0.6 to 1.1 eV too narrow, and can close.", "With spin–orbit coupling a gap in r²SCAN+rVV10 is usually too narrow, unless the bands are inverted, so it needn't be nearer the real one than the gap without."], "caution": "Some of these results are doubtful; see the notes after them.", "structure": {"cell": {"a": 5.786, "c": 11.838}, "sites": [["Cu", "4d", 0, 0.5, 0.25], ["Be", "2a", 0, 0, 0], ["Si", "2b", 0, 0, 0.5], ["Te", "8i", 0.244, 0.244, 0.1245]], "relaxed_in": "r²SCAN+rVV10", "starting_structure": "a calculated one, made by putting other elements into a structure from the Materials Project or the Crystallography Open Database and relaxing it with the learned potential PET-OMat"}, "values": {"host_band_gap_eV": 0.82, "stable_charges": [0, -1], "transition_levels": [{"charges": "0/-1", "above_valence_band_eV": 0.04, "below_conduction_band_eV": 0.78, "kind": "shallow acceptor"}], "formation_energy_with_fermi_level_at_valence_band_top_eV": {"0": 0.24, "-1": 0.27}, "formation_energy_with_fermi_level_in_mid_gap_eV": -0.14, "growth_for_these_energies": {"favours_the_defect": "most", "chemical_potentials_from_elements_at_0_K_eV": {"Al": -1.19, "Si": -0.02}, "in_equilibrium_with": ["the phases into which the crystal would decompose, in its place", "solid Cu₄Si from our own calculations", "solid Si₂Te₃ from our own calculations", "solid Cu₃SiTe₄ from Alexandria", "solid CuAlTe₂ from the Materials Project"]}}, "ground_state": {"method": "r²SCAN+rVV10", "program": "our DFT code", "energy_above_hull_meV_per_atom": 33, "magnetic_order": "none"}, "notes_on_the_results": {"notes": ["Aligned by the mean electrostatic potential, HSE06's valence-band top lies 0.42 eV below r²SCAN+rVV10's, and its conduction-band bottom 0.08 eV above r²SCAN+rVV10's, whose gap is 0.31 eV with the supercell's settings. These values leave out spin–orbit coupling, which narrows the ground state's gap by 0.16 eV. Unless it is said below, a deep level stays put while those edges move, so its depth changes by that edge's shift.", "The level (0/−1) is shallow: no deeper state of its hole was found by a search that began in PBEsol, and a hydrogen-like model with a calculated band mass of 0.37 free-electron masses binds it by roughly 0.035 eV.", "At a charge of −1, it has 4 Te at 2.62 Å, where Si had 4 Te at 2.56 Å.", "These energies put the crystal 33 meV per atom above its competing phases of other formulas, so it is taken as level with them, which narrows the chemical potentials' range or fixes them.", "With the Fermi level less than 0.55 eV below the conduction-band bottom its energy is below zero, so it would form until it had pushed the Fermi level back."]}, "run_times": {"this_property": ["Our DFT code, r²SCAN single point, 2 runs (8 atoms): 6 s (75 k-points) and 17 s (200 k-points) on 4 vCPUs.", "Our DFT code, r²SCAN single point with band energies, 3 runs (8 atoms): from 8 s (5×5×5 k-mesh, bands at 4 k-points) to 18 s (147 k-points, bands at 71 k-points) on 4 vCPUs, summing to 35 s.", "Our DFT code, HSE06 single point with band energies (8 atoms, 75 k-points, bands at 3 k-points): 89 s on 16 vCPUs (AMD EPYC).", "Our DFT code, HSE06 single point (8 atoms, 75 k-points): 22 s on 16 vCPUs (AMD EPYC).", "Our DFT code, r²SCAN DFPT Γ-point phonons, permittivity and Born charges with their ground state (8 atoms, 200 k-points, further k-points of its own for the field's response): 2.7 min on 4 vCPUs (AMD EPYC 9R45).", "pydefect, finite-size charge corrections, 6 runs: 1 to 3 s each on 4 vCPUs, summing to 12 s.", "Its runs, timed or not, include those on the perfect crystal, and any on an element, but not those behind its hull of competing phases."]}}